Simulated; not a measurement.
{"formula": "YOF", "space_group": "R-3m", "property": "a dopant's or impurity's charge states, levels and formation energy", "of": {"defect": "interstitial H"}, "series": ["Guests between the atoms in YOF (R-3m)", "H between the atoms in different crystals"], "results": {"r²SCAN": {"method": {"name": "r²SCAN supercell at one k-point, searched from several starting structures in PBEsol, corrected for its size, and set against HSE06's band edges, with the energies of the states that are stable or nearly so from a larger supercell of 132 atoms", "program": "VASP 6.6.1 for the supercells and the alignment of the band edges, and our DFT code for the host's permittivities, gap in HSE06 and competing phases, with our own scripts for the search, the relaxations and the size correction", "known_error": "As it's run here, 10 levels of interstitial hydrogen were 0.07 eV from measured ones on average, or 25% of their mean depth, and mostly too deep. The tests of the method as it's run here weren't blind: the calculation, and our rules for which values count, were refined after results on those cases had been seen, though nothing was fitted to them. With earlier builds and no larger supercell, a blind test passed our mark on hydrogen in eight semiconductors, whose depths were 0.07 eV from measured ones on average (17% of the mean depth). In wide gaps hydrogen came out deep where a shallow state is also seen. Formation energies were checked only for 8 interstitial 3d metals in Si, and were 0.43 eV (16%) from measured ones on average, and mostly too low.", "formation_energies": "They are VASP's, all lowered by 0.05 eV, which is our DFT code's difference from it on single points at a charge of +1, each with its own elements. That is because VASP's PAW files here are lighter."}, "values": {"host_band_gap_in_HSE06_eV": 6.64, "stable_charges": [1, -1], "transition_levels": [{"charges": "+1/-1", "above_valence_band_eV": 3.88, "below_conduction_band_eV": 2.76}], "formation_energy_with_fermi_level_at_valence_band_top_eV": {"+1": -1.85, "-1": 5.9}, "formation_energy_with_fermi_level_in_mid_gap_eV": 1.47, "growth_for_these_energies": {"favours_the_defect": "most", "chemical_potentials_from_elements_at_0_K_eV": {"H": -0.71}, "in_equilibrium_with": ["H₂ gas at 1000 K and 1 bar"]}}, "bader_charges": {"method": "Bader's partition of r²SCAN's density in our DFT code, on VASP's structures and spins, in units of e. They are usually much smaller than formal charges.", "by_the_cell's_charge": {"+1": {"guest": 0.54, "nearest_neighbours": [{"element": "O", "count": 1, "mean_charge": -1.3, "in_the_perfect_crystal": -1.44}]}, "−1": {"guest": -0.64, "nearest_neighbours": [{"element": "Y", "count": 6, "mean_charge": 2.27, "in_the_perfect_crystal": 2.29}, {"element": "O", "count": 6, "mean_charge": -1.43, "in_the_perfect_crystal": -1.44}, {"element": "F", "count": 2, "mean_charge": -0.85, "in_the_perfect_crystal": -0.85}]}}}, "second_code": {"method": "Our DFT code repeated the stable states in r²SCAN as single points on VASP's structures and spins, with its own PAW files and its own energies of the elements. It then searched each for a lower electronic state, with the spin free and the atoms held. The structures, the band edges, any change in a larger supercell and any hydrogen-like estimate are taken from the first calculation, so those aren't checked.", "levels_above_valence_band": {"(+1/−1)": {"VASP_eV": 3.88, "dft_eV": 3.9, "difference_as_percent_of_the_gap": 0.4}}, "formation_energy_from_the_elements_in_mid_gap": {"VASP_eV": 0.81, "dft_eV": 0.76, "difference_as_percent": -6.7}, "search_by_charge": {"+1": "It found no state more than 0.05 eV lower.", "−1": "It found no state more than 0.05 eV lower."}}}, "HSE06": {"method": {"name": "HSE06 supercell at one k-point, with the atoms relaxed from where r²SCAN left them after a search in PBEsol, and corrected for its size, with r²SCAN's changes of energy in a larger supercell of 132 atoms", "program": "Our DFT code, after the semilocal runs in VASP 6.6.1, with our own scripts for the search, the relaxations and the size correction", "known_error": "As it's run here, 10 levels of interstitial hydrogen were 0.06 eV from measured ones on average, or 23% of their mean depth. The tests of the method as it's run here weren't blind: the calculation, and our rules for which values count, were refined after results on those cases had been seen, though nothing was fitted to them. With an earlier build of VASP, no larger supercell and the atoms held, a blind test passed our mark on hydrogen in eight semiconductors, whose depths were 0.09 eV from measured ones on average (20% of the mean depth). In wide gaps hydrogen came out deep where a shallow state is also seen."}, "values": {"host_band_gap_eV": 6.64, "stable_charges": [1, -1], "transition_levels": [{"charges": "+1/-1", "above_valence_band_eV": 3.99, "below_conduction_band_eV": 2.65}]}}, "DD-RSH-CAM": {"method": {"name": "DD-RSH-CAM supercell at one k-point, with the atoms relaxed from where r²SCAN left them after a search in PBEsol, and corrected for its size, with r²SCAN's changes of energy in a larger supercell of 132 atoms", "program": "Our DFT code, after the semilocal runs in VASP 6.6.1, with our own scripts for the search, the relaxations and the size correction", "known_error": "As it's run here, 10 levels of interstitial hydrogen were 0.18 eV from measured ones on average, or 67% of their mean depth, and mostly too deep. We count that as a miss. The tests of the method as it's run here weren't blind: the calculation, and our rules for which values count, were refined after results on those cases had been seen, though nothing was fitted to them. With an earlier build of VASP, no larger supercell and the atoms held, a blind test passed our mark on hydrogen in eight semiconductors, whose depths were 0.13 eV from measured ones on average (29% of the mean depth). In wide gaps hydrogen came out deep where a shallow state is also seen."}, "values": {"host_band_gap_eV": 8.52, "stable_charges": [1, -1], "transition_levels": [{"charges": "+1/-1", "above_valence_band_eV": 5.28, "below_conduction_band_eV": 3.25}]}}}, "agreement": "The functionals r²SCAN, HSE06 and DD-RSH-CAM agree that this defect can turn positive (a donor level) or negative (an acceptor level), and that it is stable at a charge of +1 and −1. A level counts here however deep it is, and needn't dope the crystal. The one level that can be compared is (+1/−1): r²SCAN, HSE06 and DD-RSH-CAM put it 58%, 60% and 62% of the way up their gaps, and differ by 4% of the gap. These results aren't independent: the hybrids start from r²SCAN's structures and spins, or from each other's, and try no other charge, and r²SCAN takes HSE06's band edges.", "formation_energy_from_the_elements_in_mid_gap": {"about": "The guest comes from its element at 0 K, and any atom that it replaces returns to its own, so no compound limits their chemical potentials. The Fermi level is in the middle of HSE06's gap, and each method has its own lowest charge there. The elements have r²SCAN's structures and magnetic orders in each method, but for weak moments and moves worth under 0.05 eV, and any change that r²SCAN found in a larger supercell is added in each. Unless it's noted otherwise, the r²SCAN and rev-vdW-DF2 values are VASP's, shifted by our DFT code's difference from it on single points in r²SCAN. The HSE06 value comes from the same code and supercells as its levels, with no dispersion forces. The rev-vdW-DF2 value comes from single points in VASP on r²SCAN's structures and spins, at each charge within 0.5 eV of the lowest in r²SCAN. HSE06's and rev-vdW-DF2's formation energies haven't been checked against measurements.", "r²SCAN": {"program": "VASP, shifted towards our DFT code", "charge": 1, "energy_eV": 0.76}, "HSE06": {"program": "our DFT code", "charge": 1, "energy_eV": 0.64, "by_charge_with_fermi_level_at_valence_band_top_eV": {"+1": -2.68, "−1": 5.31}}, "rev-vdW-DF2": {"program": "VASP, shifted towards our DFT code", "charge": 1, "energy_eV": 0.9}, "agreement": {"on_the_sign": "they agree", "spread_eV": 0.26, "spread_as_percent_of_the_mean_size": 34}}, "explaining_quantities": {"about": "These are for the first supercell, and the charges that came out stable, except those whose energy is only an estimate. Each functional relaxes from the last one's structure, and stops once it's predicted to gain under 8 meV more (16 in r²SCAN, after its first step), so distances may be a few hundredths of an Å off its own minimum, or still the last one's. One k-point can split bonds that should be equal, by as much as 6% for a soft centre in a narrow gap, and so a splitting of that size doesn't show a real distortion. A guest's move off its site may be false too. Orbitals are Kohn–Sham ones at the supercell's one k-point, which misses the band edges, and count from that functional's own valence-band top with no correction for the cell's charge, so they aren't transition levels. The nearest atoms needn't all be bonded.", "host_band_edges_on_r²SCAN's_structure_with_the_mean_potentials_aligned": {"r²SCAN": {"valence_band_top_eV": 0.0, "conduction_band_bottom_eV": 5.5}, "HSE06": {"valence_band_top_eV": -0.74, "conduction_band_bottom_eV": 5.89}}, "host_static_permittivity_in_r²SCAN_principal_values": [11.8, 12.6, 12.6], "r²SCAN": {"moments_and_shares": "within VASP's atomic spheres", "by_charge": {"+1": {"no_atom_moved_in_this_functional": true, "nearest_atoms_Å": {"O": [0.98], "F": [2.22, 2.25, 2.29]}, "largest_move_of_a_host_atom_Å": 0.34, "the_cell's_moment_μB": 0, "highest_filled_orbital": {"eV": -0.05, "percent_on_the_guest": 0}, "lowest_empty_orbital": {"eV": 5.55, "percent_on_the_guest": 0}}, "-1": {"no_atom_moved_in_this_functional": true, "nearest_atoms_Å": {"O": [2.45, 2.45, 2.45, 2.46, 2.46, 2.47], "Y": [2.51, 2.51, 2.52, 2.52, 2.52], "F": [2.52]}, "largest_move_of_a_host_atom_Å": 0.11, "the_cell's_moment_μB": 0, "highest_filled_orbital": {"eV": 1.51, "percent_on_the_guest": 28}, "lowest_empty_orbital": {"eV": 5.69, "percent_on_the_guest": 0}}}}, "HSE06": {"moments_and_shares": "Hirshfeld's and Voronoi's, in our DFT code", "by_charge": {"+1": {"nearest_atoms_Å": {"O": [0.96], "F": [2.23, 2.26, 2.28]}, "largest_move_of_a_host_atom_Å": 0.35, "the_cell's_moment_μB": 0, "highest_filled_orbital": {"eV": -0.05, "percent_on_the_guest": 0}, "lowest_empty_orbital": {"eV": 6.69, "percent_on_the_guest": 0}}, "-1": {"no_atom_moved_in_this_functional": true, "nearest_atoms_Å": {"O": [2.45, 2.45, 2.45, 2.46, 2.46, 2.46], "Y": [2.5, 2.51, 2.51, 2.51, 2.51], "F": [2.51]}, "largest_move_of_a_host_atom_Å": 0.11, "the_cell's_moment_μB": 0, "highest_filled_orbital": {"eV": 1.72, "percent_on_the_guest": 49}, "lowest_empty_orbital": {"eV": 6.83, "percent_on_the_guest": 0}}}}, "DD-RSH-CAM": {"moments_and_shares": "Hirshfeld's and Voronoi's, in our DFT code", "by_charge": {"+1": {"nearest_atoms_Å": {"O": [0.95], "F": [2.24, 2.26, 2.28]}, "largest_move_of_a_host_atom_Å": 0.36, "the_cell's_moment_μB": 0, "highest_filled_orbital": {"eV": -0.06, "percent_on_the_guest": 0}, "lowest_empty_orbital": {"eV": 8.58, "percent_on_the_guest": 0}}, "-1": {"nearest_atoms_Å": {"O": [2.44, 2.44, 2.45, 2.45, 2.46, 2.47], "Y": [2.51, 2.51, 2.51, 2.51], "F": [2.51, 2.52]}, "largest_move_of_a_host_atom_Å": 0.11, "the_cell's_moment_μB": 0, "highest_filled_orbital": {"eV": 2.03, "percent_on_the_guest": 53}, "lowest_empty_orbital": {"eV": 8.72, "percent_on_the_guest": 0}}}}}, "structure": {"host": {"relaxed_in": "r²SCAN", "relaxed_by": "our DFT code", "cell": {"a": 3.796, "c": 18.899}, "sites": [["Y", "6c", 0, 0, 0.2415], ["O", "6c", 0, 0, 0.1213], ["F", "6c", 0, 0, 0.3695]], "starting_structure": "a measured one from the Crystallography Open Database"}, "defect_in_r²SCAN": {"supercell_vectors_Å": [[7.592, -6.575, 0.0], [-7.592, -2.192, 6.3], [-1.898, -7.671, -6.3]], "the_16_nearest_atoms_from_the_guest_by_charge_Å": {"+1": [["O", -0.01, 0.02, 0.98], ["F", 1.91, -1.1, -0.28], ["F", -1.93, -1.13, -0.29], ["F", 0.01, 2.27, -0.3], ["Y", -0.01, -2.34, 0.74], ["Y", 2.03, 1.19, 0.74], ["Y", -2.04, 1.18, 0.73], ["F", -1.88, 1.09, -1.61], ["F", 1.91, 1.1, -1.63], ["F", 0.0, -2.21, -1.63], ["O", 0.01, 0.0, -3.23], ["Y", 0.0, 2.2, -2.7], ["Y", -1.9, -1.1, -2.7], ["Y", 1.91, -1.1, -2.7], ["O", 0.0, -2.1, 2.98], ["O", 1.83, 1.06, 2.98]], "-1": [["O", 1.98, 1.14, -0.89], ["O", 0.0, 2.28, 0.9], ["O", -1.98, 1.14, -0.89], ["O", 0.0, -2.29, -0.89], ["O", 1.98, -1.15, 0.9], ["O", -1.99, -1.15, 0.9], ["Y", 0.0, 2.11, -1.35], ["Y", 1.83, -1.06, -1.35], ["F", 0.0, 0.0, -2.52], ["Y", -1.83, 1.05, 1.37], ["Y", 1.84, 1.05, 1.37], ["Y", -1.84, -1.06, -1.35], ["F", -0.01, -0.01, 2.53], ["Y", 0.0, -2.13, 1.37], ["F", -1.9, -1.09, -3.82], ["F", 1.89, 1.07, 3.83]]}}}, "notes": {"on all the methods": ["Charges from +1 to −1 were calculated, in a supercell of 66 atoms whose images lie 10.0 Å apart. There, at one mean-value k-point, away from Γ, VASP relaxed 40 defect structures with PBEsol, and then, with r²SCAN, the best at each charge that the defect held. A relaxation stops, often at its first step in the second functional, once it is predicted to gain under 4 meV more in the first or 8 meV in the second (16 after its first step), and that gain is counted. One that runs out of steps may have up to 50 meV left. The size correction (after Kumagai and Oba) uses a static permittivity of 11.8 to 12.6 by axis. Of the structures in PBEsol, 24 began from random places, at charges of +1 and −1. Where PBEsol left other forms near the best there, the lowest few were relaxed in r²SCAN too. Last, three in PBEsol began from the best structure of a nearby charge. That stage found no clearly lower state that is counted. Since the first supercell's size can decide between close structures, one more of them, at a charge of +1, was relaxed in r²SCAN in a larger one too. No clearly lower state came of that.", "Only its likeliest places and some random ones were calculated, so a lower one may have been missed.", "Only the nearest neighbours are listed, so longer bonds may be left out.", "Every value leaves out spin–orbit coupling, which in r²SCAN hardly changes the host's gap.", "The host was relaxed with its symmetry kept. On a coarser k-mesh that both codes took, VASP's gap with the supercell's PAW files differs from our DFT code's in HSE06 by −0.002 eV (+0.0%), and in DD-RSH-CAM by +0.013 eV (+0.2%).", "DD-RSH-CAM's share of exact exchange comes from the electronic permittivity in r²SCAN, and wasn't made self-consistent. Fitted to the screening in the random-phase approximation on r²SCAN's bands, its inverse range is 1.47 Å⁻¹.", "The search can still miss a lower structure. In 91 settled defects of a random sample, twelve further random starting structures at each charge that they held lowered the least energy at some Fermi level by over 0.1 eV in 11, in r²SCAN's first supercell. The median of those falls was 0.4 eV (17% of the gap), and the largest 1.9 eV. Counting unstable charges too, 27 of 424 states fell by over 0.1 eV. This record's values include no such further random structures.", "To scale any error here, 0.1 eV is 1.5% of this crystal's gap in HSE06. The tests and other runs of ours that the methods' notes cite mostly used earlier builds of the programs."], "on r²SCAN": ["Aligned by the mean electrostatic potential, HSE06's valence-band top lies 0.74 eV below r²SCAN's, and its conduction-band bottom 0.39 eV above r²SCAN's, whose gap is 5.50 eV with the supercell's settings. Unless it is said below, a deep level stays put while those edges move, so its depth changes by that edge's shift.", "With r²SCAN, VASP also relaxed the states that are stable or nearly so in a larger supercell, of 132 atoms whose images lie 12.8 Å apart, and corrected them likewise. That changed their energies by +0.03 eV at +1, 0.00 eV at 0 and 0.00 eV at −1. The results include those changes, while the structures are the first cell's. Any other charge takes the change of the nearest one that was repeated. Counting from the valence-band top, the first cell alone gave (+1/−1) at 3.89 eV.", "The level (+1/−1) takes more than one electron at once (negative U), and there the charge 0 lies 1.02 eV higher.", "At a charge of +1, it has 1 O at 0.98 Å. At a charge of −1, it has 6 O at 2.46 Å, 6 Y at 2.52 Å and 2 F at 2.52 Å.", "With the Fermi level at the valence-band top, the formation energy is 3.04 eV at a charge of 0. By these runs that charge is never stable.", "H₂ is taken as no richer than at 1000 K and 1 bar, and all else is at 0 K. With the Fermi level less than 1.85 eV above the valence-band top, or less than 0.74 eV below the conduction-band bottom, its energy is below zero, so it would form until it had pushed the Fermi level back.", "HSE06 often makes so wide a gap too narrow, by a few tenths of an eV or, in the widest, by over 2 eV, so levels may lie further from one edge or both than is given, and one just inside the true gap may be missed. The edges' error also passes into the formation energies of charged states, and of those with a shallow or localised carrier.", "The chemical potentials rest on energies at 0 K in r²SCAN, by our DFT code, of the elements, the host and any competing phases, each relaxed within its symmetry and searched for lower magnetic states in small cells. Those phases were picked from lists of known and predicted crystals by earlier calculations and learned potentials' estimates, so one may have been missed. Unmeasured cells that seem to be only the host with a little of the guest weren't counted."], "on HSE06": ["Our DFT code then relaxed the perfect cell and three of the defect's structures in HSE06, on the same lattice. The perfect cell's atoms moved by up to 0.01 Å, which gained 0.02 eV, and the defect's structures were given the same moves beforehand. The valence-band top and the gap of 6.64 eV are HSE06's by our DFT code for the crystal's own cell, whose atoms were relaxed likewise, but on a k-mesh and with its symmetry kept. That hardly changed the gap.", "At each structure's end our DFT code searched for a lower electronic state, with the net spin free. The atoms were held in that search, so it can miss a state that is lower only once they have moved. For the states that count it found none more than 0.03 eV lower.", "With r²SCAN, VASP also relaxed the states that are stable or nearly so in a larger supercell, of 132 atoms whose images lie 12.8 Å apart, and corrected them likewise. That changed their energies by +0.03 eV at +1, 0.00 eV at 0 and 0.00 eV at −1. HSE06 wasn't run in that cell, and its energies at those charges are given the same changes. Any other charge takes the change of the nearest one that was repeated.", "As the Fermi level rises through the gap, the defect's charge goes from +1 to −1. (+1/−1) lies 3.99 eV above the valence-band top and 2.65 eV below the conduction-band bottom. It takes more than one electron at once (negative U), and there the charge 0 lies 1.23 eV higher.", "Counting from the valence-band top, the study from r²SCAN's energies, in the same gap, has (+1/−1) at 3.87 eV.", "At a charge of +1, it has 1 O at 0.96 Å. At a charge of −1, it has 6 O at 2.46 Å, 6 Y at 2.51 Å and 2 F at 2.52 Å.", "The defect's own relaxation in HSE06 gained 0.01 eV at +1, 0.00 eV at 0 and 0.00 eV at −1.", "From H₂ gas at 1000 K and 1 bar, whatever else that would form, H⁺ costs −1.97 eV with the Fermi level at the valence-band top.", "HSE06 often makes so wide a gap too narrow, by a few tenths of an eV or, in the widest, by over 2 eV, so levels may lie further from one edge or both than is given, and one just inside the true gap may be missed."], "on DD-RSH-CAM": ["Our DFT code then relaxed the perfect cell and three of the defect's structures in DD-RSH-CAM, on the same lattice. The perfect cell's atoms moved by up to 0.01 Å, which gained 0.02 eV, and the defect's structures were given the same moves beforehand. The valence-band top and the gap of 8.52 eV are DD-RSH-CAM's by our DFT code for the crystal's own cell, whose atoms were relaxed likewise, but on a k-mesh and with its symmetry kept. That hardly changed the gap. DD-RSH-CAM's share of exact exchange falls from 100% at short range to 31% at long range, which is the inverse of the crystal's electronic permittivity, and is half way between at 0.3 Å.", "At each structure's end our DFT code searched for a lower electronic state, with the net spin free. The atoms were held in that search, so it can miss a state that is lower only once they have moved. For the states that count it found none more than 0.03 eV lower.", "With r²SCAN, VASP also relaxed the states that are stable or nearly so in a larger supercell, of 132 atoms whose images lie 12.8 Å apart, and corrected them likewise. That changed their energies by +0.03 eV at +1, 0.00 eV at 0 and 0.00 eV at −1. DD-RSH-CAM wasn't run in that cell, and its energies at those charges are given the same changes. Any other charge takes the change of the nearest one that was repeated.", "As the Fermi level rises through the gap, the defect's charge goes from +1 to −1. (+1/−1) lies 5.28 eV above the valence-band top and 3.25 eV below the conduction-band bottom. It takes more than one electron at once (negative U), and there the charge 0 lies 1.39 eV higher.", "Counting from the valence-band top, the study from r²SCAN's energies, in HSE06's gap of 6.6 eV, has (+1/−1) at 3.87 eV. That puts (+1/−1) 2.76 eV below HSE06's conduction-band bottom.", "At a charge of +1, it has 1 O at 0.95 Å. At a charge of −1, it has 6 O at 2.45 Å, 6 Y at 2.52 Å and 2 F at 2.51 Å.", "The defect's own relaxation in DD-RSH-CAM gained 0.04 eV at +1, 0.01 eV at 0 and 0.00 eV at −1.", "From H₂ gas at 1000 K and 1 bar, whatever else that would form, H⁺ costs −3.38 eV with the Fermi level at the valence-band top.", "In our tests on oxides of Zn, Cd or main-group metals, DD-RSH-CAM's gap was usually wider than the measured one, in nine of them by 0.7 eV on average. So this gap may be too wide, and levels may lie nearer one edge or both than is given."]}, "run_times": ["HSE06 single point, with a search for lower states, in our DFT code (66 atoms): 251 s on 8 vCPUs (AMD EPYC).", "HSE06 relaxation, with a search for lower states, in our DFT code, 4 runs (66 to 67 atoms): 174 to 715 s each on 8 vCPUs (AMD EPYC, Intel Xeon).", "HSE06 band edges of the host in our DFT code (6 atoms): 12 s on 16 vCPUs (AMD EPYC).", "HSE06 relaxation of the host's own cell in our DFT code (6 atoms): 43 s on 8 vCPUs (AMD EPYC).", "HSE06 band edges of the host in our DFT code (6 atoms): 22 s on 8 vCPUs (AMD EPYC).", "DD-RSH-CAM single point, with a search for lower states, in our DFT code (66 atoms): 415 s on 8 vCPUs (AMD EPYC).", "DD-RSH-CAM relaxation, with a search for lower states, in our DFT code, 4 runs (66 to 67 atoms): 368 to 1,185 s each on 8 vCPUs (AMD EPYC, Intel Xeon).", "DD-RSH-CAM band edges of the host in our DFT code (6 atoms): 27 s on 16 vCPUs (AMD EPYC).", "DD-RSH-CAM relaxation of the host's own cell in our DFT code (6 atoms): 59 s on 8 vCPUs (AMD EPYC).", "DD-RSH-CAM band edges of the host in our DFT code (6 atoms): 104 s on 8 vCPUs (Intel Xeon).", "HSE06 single point of a reference in our DFT code (2 atoms): 5 s on 8 vCPUs (AMD EPYC).", "DD-RSH-CAM single point of a reference in our DFT code (2 atoms): 7 s on 8 vCPUs (AMD EPYC).", "r²SCAN single point, with a search for lower states, in our DFT code, 3 runs (66 to 67 atoms): 31 to 42 s each on 8 vCPUs (AMD EPYC).", "r²SCAN single point of a reference in our DFT code (2 atoms): 7 s on 8 vCPUs (Intel Xeon)."]}